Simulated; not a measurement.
{"formula": "Sc3ZrFe8", "space_group": "R3m", "property": "relaxed structure and formation energy", "method": {"name": "r²SCAN", "program": "dft", "known_error": "On magnetic metals in our tests, it missed measured formation enthalpies by 0.08 eV per atom and volumes by 2% on average. Its competing phases and elements may have used any of our builds. Put on one zero, their energies agreed within 0.13 meV per atom in nine of ten, but about one magnetic run in fifty ended in another state."}, "notes": ["A learned potential took the relaxation's first steps, and DFT finished it. No distortion of lower symmetry was looked for, except any that an order of spins or orbitals brings, so the crystal may be unstable against one.", "The hull is built from a list of measured and predicted phases of these elements, in the same method. Most of those were relaxed by a learned potential and then loosely by DFT, which in a few left the potential's cell as it was.", "In our tests the cohesive energies of 22 transition metals missed by 0.4 eV per atom on average, and a compound carries its elements' errors in proportion.", "The states at the Fermi level are averaged over about 0.1 eV.", "A label such as Sc1 counts that element's sites, in the structure's order.", "The formation energy is relative to hcp Sc (ferromagnetic in r²SCAN, unlike the real metal; the moments lower that metal by about 40 meV per Sc atom), ω-Zr (lower in r²SCAN than its usual form) and ferromagnetic bcc Fe.", "Our list of phases has no other structure of this formula, so none was compared.", "r²SCAN puts the magnetic metals Cr, Fe and Co too low in energy beside many of their compounds, so one that has been made can seem unstable, most of all where that element is among its competing phases. In our tests, the formation energies of CoSb, Co₂P, Zr₂Co, HfCo₂, FeGe, FeSi and Cr₃Si lay about 0.1 to 0.2 eV per atom above measured ones, but those of Pt's alloys with Cr or Fe (CrPt₃, FePt, FePt₃ and Fe₃Pt) lay about as far below.", "r²SCAN can give a metal moments that are too large, or that the real one lacks, and can choose the wrong order."], "values": {"formation_energy_eV_per_atom": -0.193, "energy_above_hull_meV_per_atom": 0, "cohesive_energy_eV_per_atom": 4.78, "band_gap_eV": 0.0, "states_at_fermi_level_per_eV_per_atom": 0.28, "unenhanced_sommerfeld_coefficient_mJ_per_K2_per_mol_of_atoms": 0.66, "density_g_per_cm3": 6.36, "volume_Å3_per_atom": 14.63, "magnetic_order": "ferrimagnetic", "kind_of_order_is_decided_in_this_method": true, "net_moment_μB_per_formula_unit": 13.64, "dimensions_of_bonding": 3, "is_polar": true, "nearest_neighbours_Å": {"Fe–Fe": 2.49, "Sc–Fe": 2.91, "Zr–Fe": 2.92}, "neighbours": {"Sc1": "12 Fe (6 at 2.91, 3 at 2.93 and 3 at 2.94 Å), 1 Sc at 3.03 Å and 3 Zr at 3.06 Å", "Sc2": "12 Fe (6 at 2.92 and 6 at 2.93 Å) and 4 Sc (1 at 3.03 and 3 at 3.05 Å)", "Sc3": "12 Fe (3 at 2.91, 3 at 2.92 and 6 at 2.94 Å), 3 Sc at 3.05 Å and 1 Zr at 3.08 Å", "Zr": "12 Fe (6 at 2.92 and 6 at 2.93 Å) and 4 Sc (3 at 3.06 and 1 at 3.08 Å)", "Fe1": "6 Fe (3 at 2.49 and 3 at 2.50 Å), 3 Zr at 2.93 Å and 3 Sc at 2.93 Å [icosahedron]", "Fe2": "6 Fe (3 at 2.49 and 3 at 2.50 Å) and 6 Sc at 2.92 Å [icosahedron]", "Fe3": "6 Fe (3 at 2.49 and 3 at 2.50 Å), 4 Sc (1 at 2.92 and 3 at 2.94 Å) and 2 Zr at 2.92 Å [icosahedron]", "Fe4": "6 Fe (3 at 2.49 and 3 at 2.50 Å), 5 Sc (3 at 2.91 and 2 at 2.93 Å) and 1 Zr at 2.93 Å [icosahedron]"}, "lowest_mixture_of_other_formulas": [{"formula": "ScFe2", "space_group": "Fd-3m", "share_of_atoms": 0.5, "formation_energy_eV_per_atom": -0.164, "structure_is_from": "the Materials Project"}, {"formula": "ScZrFe4", "space_group": "F-43m", "share_of_atoms": 0.5, "formation_energy_eV_per_atom": -0.211, "structure_is_from": "the Materials Project"}], "energy_above_that_mixture_meV_per_atom": -6}, "structure": {"cell": {"a": 4.989, "c": 24.437}, "sites": [["Sc", "3a", 0, 0, 0], ["Sc", "3a", 0, 0, 0.1241], ["Sc", "3a", 0, 0, 0.4981], ["Zr", "3a", 0, 0, 0.6239], ["Fe", "3a", 0, 0, 0.3116], ["Fe", "3a", 0, 0, 0.8115], ["Fe", "9b", 0.1663, 0.8337, 0.8948], ["Fe", "9b", 0.1665, 0.8335, 0.3947]], "relaxed_in": "r²SCAN", "before_relaxation": {"source": "a calculated one from the Alexandria database", "space_group": "R3m", "cell": {"a": 4.943, "c": 24.148}, "sites": [["Sc", "3a", 0, 0, 0], ["Sc", "3a", 0, 0, 0.1241], ["Sc", "3a", 0, 0, 0.4978], ["Zr", "3a", 0, 0, 0.6236], ["Fe", "3a", 0, 0, 0.3115], ["Fe", "3a", 0, 0, 0.8113], ["Fe", "9b", 0.1664, 0.8336, 0.8947], ["Fe", "9b", 0.1666, 0.8334, 0.3946]]}}, "notes_on_the_results": {"notes": ["The relaxed crystal is itself among the listed phases, one from Alexandria."]}, "run_times": {"relaxation_and_ground_state": ["The learned potential PET-OMat, first guess at the structure, which DFT may not use (12 atoms): 13 s on 4 vCPUs (AMD EPYC).", "r²SCAN single point (12 atoms, 64 k-points, spin-polarised): 40 s on 4 vCPUs (AMD EPYC).", "r²SCAN relaxation, 2 runs (12 atoms, 256 k-points, spin-polarised): 22 s (6 steps) and 1.9 min (9 steps) on 16 vCPUs (AMD EPYC).", "r²SCAN single point, 15 runs (12 atoms, 256 k-points, light settings): from 16 s to 80 s (spin-polarised) on 4 vCPUs (AMD EPYC), summing to 11 min.", "r²SCAN single point, 60 runs (spin-polarised): from 14 s (24 atoms, 128 k-points, light settings) to 2.2 min (12 atoms, 256 k-points, light settings) on 16 vCPUs (AMD EPYC), summing to 48 min.", "r²SCAN single point with band energies (12 atoms, 500 k-points, bands at 150 k-points, spin-polarised): 33 s on 16 vCPUs (AMD EPYC).", "Together these used 14 vCPU-hours."]}}